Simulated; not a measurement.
{"formula": "Ca3Mg2Au3", "space_group": "P6_3/mcm", "property": "electric field gradients and quadrupole couplings", "method": {"name": "r²SCAN", "program": "dft", "known_error": "These runs use's own PAW data, which differ from the ground state's."}, "notes": ["The gradients are for atoms at rest. Vzz is the tensor's principal value of largest size. A coupling is the size of eQVzz/h, for the isotope's tabulated quadrupole moment Q (Stone, IAEA, INDC(NDS)-0833, 2021).", "Spin–orbit coupling is left out, which can move the gradients at and beside Au. In our tests it moved some heavy elements' by next to nothing, and Bi's in Bi₂Se₃ by over half."], "caution": "Some of these results are doubtful; see the notes after them.", "structure": {"cell": {"a": 8.6, "c": 5.975}, "sites": [["Ca", "6g", 0.2701, 0, 0.25], ["Mg", "4d", "1/3", "2/3", 0], ["Au", "6g", 0.6058, 0, 0.25]], "relaxed_in": "r²SCAN", "starting_structure": "a calculated one from the Alexandria database"}, "values": {"sites": {"Ca": {"Vzz_1e21_V_per_m2": -1.21, "asymmetry": 0.63, "isotope": "43Ca", "quadrupole_coupling_size_MHz": 1.2, "highest_NQR_line_MHz": 0.246}, "Mg": {"Vzz_1e21_V_per_m2": -0.49, "asymmetry": 0.0, "isotope": "25Mg", "quadrupole_coupling_size_MHz": 2.35, "highest_NQR_line_MHz": 0.705}, "Au": {"Vzz_1e21_V_per_m2": 21.2, "asymmetry": 0.22, "Vzz_axis": "at right angles to c (towards a neighbouring Ca)", "isotope": "197Au", "quadrupole_coupling_size_MHz": 281, "highest_NQR_line_MHz": 142}}}, "ground_state": {"method": "r²SCAN", "program": "dft", "energy_above_hull_meV_per_atom": 43, "magnetic_order": "none"}, "notes_on_the_results": {"notes": ["By Löwdin's projections in the DFT code, Au's d orbitals hold 9.73 electrons, and dxy + dx²−y² − (dxz + dyz)/2 − dz² is +0.02, with z along the axis of Vzz. These counts move charge from anions to cations, so they compare only between sites with like neighbours, and to about 0.03 electron. A positive imbalance makes Vzz more positive, but uneven p orbitals, which aren't counted, often outweigh it.", "The gradient at Au is less sure than the known error says. Those of linear gold(I) were 11 to 38% too small, and those of square-planar gold(III) up to 1.9 mm/s off, most of all where the measured one is near zero.", "At Ca and Mg, a coarser mesh of k-points may change the gradient by up to a quarter, or by 0.04 × 10²¹ V/m² where it is small."]}, "run_times": {"this_property": ["r²SCAN single point with electric field gradients (16 atoms, 704 k-points): 87 s on 4 vCPUs (Intel Xeon).", "r²SCAN single point with electric field gradients on a coarser k-mesh as a check (16 atoms, 324 k-points): 86 s on 4 vCPUs (Intel Xeon).", "r²SCAN single point (16 atoms, 324 k-points): 60 s on 4 vCPUs (Intel Xeon).", "Together these used 16 vCPU-minutes."]}}